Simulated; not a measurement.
{"formula": "Ca2NiIr3Ge4", "space_group": "P-4m2", "property": "Bader charges", "method": {"name": "r²SCAN, with Bader's analysis of the density", "program": "our DFT code", "known_error": "In our tests on over 100 crystals, our DFT code's and VASP's mean charges of an element differed by 0.01 e in the median, and by about 0.3 e at most, in perchlorates, where our DFT code's match a calculation with all the electrons."}, "notes": ["Sites are numbered by element in the order of the structure's list, and are given only where an element's atoms differ by 0.05 e or more.", "A Bader charge is not an oxidation state: in a salt it's usually smaller, and in an alloy it also counts how the atoms share the space.", "Our own script averages the atoms' charges, and gives any maximum of the density on a bond between two like atoms of a non-metal or metalloid to those atoms.", "Electrons between the atoms, as in an electride, count as an atom's unless the density has a maximum there.", "The values leave out spin–orbit coupling."], "caution": "The crystal's structure or ground state is in some doubt; see the notes after the results.", "values": {"mean_charges_e": {"Ca": 1.44, "Ni": -0.11, "Ir": -1.24, "Ge": 0.24}, "charges_of_unlike_sites_e": {"Ir1": -1.06, "Ir2": -1.33, "Ge1": 0.42, "Ge2": 0.43, "Ge3": 0.05}, "mean_basin_volumes_Å3": {"Ca": 13.1, "Ni": 14.6, "Ir": 24.1, "Ge": 15.9}}, "structure": {"cell": {"a": 4.165, "c": 10.195}, "sites": [["Ca", "2g", 0, 0.5, 0.2481], ["Ni", "1a", 0, 0, 0], ["Ir", "1b", 0.5, 0.5, 0], ["Ir", "2g", 0, 0.5, 0.6316], ["Ge", "1c", 0.5, 0.5, 0.5], ["Ge", "1d", 0, 0, 0.5], ["Ge", "2g", 0, 0.5, 0.8738]], "relaxed_in": "r²SCAN", "starting_structure": "a calculated one from the Alexandria database"}, "ground_state": {"method": "r²SCAN", "program": "our DFT code", "energy_above_hull_meV_per_atom": 69, "magnetic_order": "ferromagnetic", "kind_of_order_is_decided_in_this_method": false}, "notes_on_the_results": {"notes": ["The remaining notes are on the crystal's structure and ground state.", "The magnetic order is undecided, since the lowest states are too close to rank with confidence. DFT often gives a metal weak moments that the real one lacks, so this one's may not be real."]}, "run_times": {"this_property": ["Our DFT code, r²SCAN single point with Bader charges (10 atoms, 576 k-points, spin-polarised): 53 s on 16 vCPUs (AMD EPYC)."]}}